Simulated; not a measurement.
{"formula": "LaTa2Ru2", "space_group": "I4/mmm", "property": "plasma frequency and Fermi velocity", "method": {"name": "r²SCAN", "program": "The DFT code and BoltzTraP2 26.3.1", "known_error": "In our tests on 28 metals, its plasma frequencies missed the measured ones by 13% in the median and were mostly too high, most of all in the magnets Fe and FeSn, at 1.7 and 2.6 times the measured."}, "notes": ["BoltzTraP2 interpolated the bands from 3159 irreducible k-points. The sums over the Fermi surface are at 300 K, without spin–orbit coupling. The plasma frequency is Drude's, unscreened. All electrons are taken to have one mean free path λ, which isn't calculated. Correlations that make electrons heavier are left out."], "structure": {"cell": {"a": 4.382, "c": 10.87}, "sites": [["La", "2a", 0, 0, 0], ["Ta", "4d", 0, 0.5, 0.25], ["Ru", "4e", 0, 0, 0.3751]], "relaxed_in": "r²SCAN", "starting_structure": "a calculated one from the Open Quantum Materials Database"}, "values": {"plasma_frequency_eV": 3.72, "rms_fermi_velocity_1e5_m_per_s": 3.91, "resistivity_times_mean_free_path_1e-16_ohm_m2": 14.7, "lowest_plasma_frequency_eV": 3.02, "highest_plasma_frequency_eV": 4.02, "resistivity_times_mean_free_path_along_best_axis_1e-16_ohm_m2": 13.1, "resistivity_times_mean_free_path_along_worst_axis_1e-16_ohm_m2": 19.7}, "ground_state": {"method": "r²SCAN", "program": "dft", "energy_above_hull_meV_per_atom": 86, "magnetic_order": "none"}, "notes_on_the_results": {"notes": ["The plasma frequency is 4.02 eV in the ab plane and 3.02 along c, with a root mean square of 3.72. On their own k-mesh, these sums have 0.72 states per eV and atom at the Fermi level.", "The resistivity times λ is 13.1 × 10⁻¹⁶ Ω m² in the ab plane and 19.7 along c, with a harmonic mean of 14.7."]}, "run_times": {"this_property": ["r²SCAN single point with band energies, 6 runs (5 atoms, 512 k-points): from 12 s (bands at 89 k-points) to 25 s (bands at 320 k-points) on 4 vCPUs (AMD EPYC), summing to 2.0 min.", "r²SCAN single point with band energies, 4 runs (5 atoms, 512 k-points): from 6 s (bands at 444 k-points) to 18 s (bands at 1,580 k-points) on 16 vCPUs (AMD EPYC), summing to 50 s.", "BoltzTraP2, band interpolation and Boltzmann transport, 5 runs (5 atoms, 4 bands): from 4 s (89 irreducible k-points) to 99 s (3,159 irreducible k-points) on 4 vCPUs (AMD EPYC), summing to 2.1 min.", "Together these used 30 vCPU-minutes."]}}